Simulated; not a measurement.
{"formula": "Fe4PdAl5", "space_group": "P4/mmm", "property": "plasma frequency and Fermi velocity", "method": {"name": "r²SCAN", "program": "The DFT code and BoltzTraP2 26.3.1", "known_error": "In our tests on 28 metals, its plasma frequencies missed the measured ones by 13% in the median and were mostly too high, most of all in the magnets Fe and FeSn, at 1.7 and 2.6 times the measured."}, "notes": ["BoltzTraP2 interpolated the bands from 90 irreducible k-points. The sums over the Fermi surface are at 300 K, without spin–orbit coupling. The plasma frequency is Drude's, unscreened. All electrons are taken to have one mean free path λ, which isn't calculated. Correlations that make electrons heavier are left out.", "These are the figures of the magnetic order that is given, and can change much with that order.", "The remaining notes are on the crystal's structure and ground state.", "r²SCAN puts the magnetic metals Cr, Fe and Co too low in energy beside many of their compounds, so one that has been made can seem unstable, most of all where that element is among its competing phases.", "r²SCAN can give a metal moments that are too large, or that the real one lacks, and can choose the wrong order."], "values": {"plasma_frequency_eV": 3.34, "rms_fermi_velocity_1e5_m_per_s": 3.46, "resistivity_times_mean_free_path_1e-16_ohm_m2": 16.4, "lowest_plasma_frequency_eV": 1.71, "highest_plasma_frequency_eV": 3.91, "resistivity_times_mean_free_path_along_best_axis_1e-16_ohm_m2": 11.9, "resistivity_times_mean_free_path_along_worst_axis_1e-16_ohm_m2": 64.8}, "structure": {"cell": {"a": 2.982, "c": 14.273}, "sites": [["Fe", "2g", 0, 0, 0.2098], ["Fe", "2g", 0, 0, 0.4056], ["Pd", "1a", 0, 0, 0], ["Al", "1d", 0.5, 0.5, 0.5], ["Al", "2h", 0.5, 0.5, 0.1125], ["Al", "2h", 0.5, 0.5, 0.3038]], "relaxed_in": "r²SCAN", "starting_structure": "a calculated one from the Alexandria database"}, "ground_state": {"method": "r²SCAN", "program": "dft", "energy_above_hull_meV_per_atom": 42, "magnetic_order": "antiferromagnetic"}, "notes_on_the_results": {"notes": ["The plasma frequency is 3.91 eV in the ab plane and 1.71 along c, with a root mean square of 3.34. On their own k-mesh, these sums have 0.45 states per eV and atom at the Fermi level.", "The resistivity times λ is 11.9 × 10⁻¹⁶ Ω m² in the ab plane and 64.8 along c, with a harmonic mean of 16.4."]}, "run_times": {"this_property": ["r²SCAN single point with band energies, 3 runs (20 atoms, 392 k-points, spin-polarised): from 24 s (bands at 44 k-points) to 68 s (bands at 320 k-points) on 16 vCPUs (AMD EPYC), summing to 2.1 min.", "BoltzTraP2, band interpolation and Boltzmann transport, 2 runs (20 atoms, 22 bands): 5 s (44 irreducible k-points) and 6 s (90 irreducible k-points) on 4 vCPUs (AMD EPYC).", "Together these used 34 vCPU-minutes."]}}